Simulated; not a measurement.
{"formula": "GeSi64", "space_group": "P-43m", "property": "surface energy and work function", "of": {"face": "(1 0 0)", "terminations": ["Si (out of 8 Si), with 8 Si at 1.31 Å, 8 Si at 2.66 Å and 8 Si at 4.01 Å beneath it as cut", "7 Si (out of 8 Si), with GeSi8 at 1.38 Å, 8 Si at 2.78 Å and 8 Si at 4.14 Å beneath it as cut"]}, "method": {"name": "r²SCAN on a slab", "program": "dft", "known_error": "In our r²SCAN tests, work functions were 0.2 eV too low on average and up to 0.7 (37 faces of 16 crystals), and five elements' mean surface energies within 21% of measurement; compounds' are untested."}, "notes": ["The surface stress is rough: in our test on one face of a metal, it went from 0.8 to 1.9 N/m with the mesh and the thickness.", "The cut shares one plane's atoms unevenly between the two sides, and a face that ends in a whole plane can have very different values.", "The cut breaks 13.4 Si–Si (2.34 to 2.44 Å) and 1.7 Ge–Si (2.50 to 2.78 Å) bonds per nm², for the two new faces together.", "The slab's two sides differ, so its energy and stress are their means, and any pair of numbers is in the order of the terminations.", "The slab is bare and stoichiometric. A learned potential (PET-OMat) chose its cut and starting positions, from which r²SCAN relaxed it, with its middle held. A reconstruction may have been missed, and no other thickness was tried."], "caution": "Some of these results are doubtful; see the notes after them.", "values": {"mean_surface_energy_J_per_m2": 1.27, "work_function_eV": [4.82, 4.87], "mean_tensile_surface_stress_averaged_over_directions_N_per_m": 0.9, "outer_atoms_move_out_from_slab_middle_A": [{"Si": 0.48}, {"Si": {"least": -0.74, "greatest": 0.1}}]}, "structure": {"cell": {"a": 10.92}, "sites": [["Ge", "1a", 0, 0, 0], ["Si", "4e", 0.1324, 0.1324, 0.1324], ["Si", "4e", 0.2563, 0.2563, 0.2563], ["Si", "4e", 0.6249, 0.6249, 0.6249], ["Si", "4e", 0.7496, 0.7496, 0.7496], ["Si", "6f", 0.2546, 0, 0], ["Si", "6g", 0.2504, 0.5, 0.5], ["Si", "12h", 0.2504, 0.5, 0], ["Si", "12i", 0.1264, 0.1264, 0.6239], ["Si", "12i", 0.3765, 0.3765, 0.1245]], "relaxed_in": "r²SCAN", "starting_structure": "a calculated one from the Open Quantum Materials Database", "slab": {"atoms": 65, "thickness_A": 10.9, "surface_cell": {"a": 10.92, "b": 10.92, "gamma": 90.0}}}, "ground_state": {"method": "r²SCAN", "program": "dft", "energy_above_hull_meV_per_atom": 70, "magnetic_order": "none"}, "notes_on_the_results": {"notes": ["Relaxing forms new Si–Si bonds of 2.33 Å in place of severed ones.", "It moves Ge atoms by up to 2.1 Å, so the values are of a face that has rearranged, and may no longer end as it was cut.", "Another cut of this face gives 1.26 J/m², as the mean of its two sides.", "The remaining notes are on the crystal's structure and ground state.", "The ground state's Fermi level lies about 0.3 eV above a gap of about 0.8 eV, with 2 electrons between them for every 65 atoms."]}, "run_times": {"this_property": ["The learned potential PET-OMat, first guess at the structure, which DFT may not use (65 atoms): 10 s on 4 vCPUs (AMD EPYC).", "The learned potential PET-OMat, screening and relaxations of candidate slabs, 6 runs: from 8 s (at most 112 atoms) to 9.2 min (at most 200 atoms, 6 faces) on 16 vCPUs, summing to 16 min.", "r²SCAN relaxation in a fixed cell, 6 runs (cell with vacuum): from 73 s (65 atoms, 16 k-points, 7 steps) to 5.5 min (130 atoms, 12 k-points, 11 steps) on 16 vCPUs, summing to 18 min.", "r²SCAN single point, 9 runs: from 44 s (65 atoms, 150 k-points) to 2.0 min (130 atoms, 20 k-points, cell with vacuum) on 16 vCPUs (AMD EPYC), summing to 13 min.", "r²SCAN single point with band energies (65 atoms, 25 k-points, bands at 14 k-points, cell with vacuum): 92 s on 16 vCPUs (AMD EPYC).", "Together these used 13 vCPU-hours.", "These runs were for 6 cuts of its faces together."]}}